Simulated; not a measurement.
{"material": "amorphous Si₄O₅N₂", "defect": "electrons trapped by the film itself, singly and as a closed-shell pair", "method": "These results are calculated by density functional theory, in the hybrid HSE06 unless a key names another functional. The film is modelled by 6 periodic cells, with no surface, which were chosen from 32 for a low energy, a wide gap and few dangling bonds. First learned NEP potentials quenched them from the melt at about 4 K/ps and a chosen density, with springs against gas molecules, and the learned PET-MAD-S 1.6 annealed those. r²SCAN then aged each by keeping whichever of over 100 local disturbances lowered it, and r²SCAN+rVV10 relaxed it to zero stress. Plain r²SCAN then relaxed its atoms once more. Each site is one cell, with the deepest trap that was found in it at each charge. A pair can lie elsewhere than a single carrier, or switch several bonds, so U needn't be one trap's. Our plane-wave PAW DFT code relaxed each charge at fixed volume and spin, first in r²SCAN (500 eV) from distorted starts and from the neighbouring charges' structures, and then in HSE06 (450 eV) from the best of those, at the k-point (¼, ¼, ¼), with Γ too for the band edges. Spin–orbit coupling and zero-point motion are left out. Charged cells have Kumagai and Oba's correction, and vertical levels that of Gake et al., both in our own code, with the film's dielectric constants from perturbation theory in r²SCAN, at Γ in one to three of its cells.", "known_error": "In our tests, mostly on vacancies, H and main-group guests in oxides and nitrides, a site's thermodynamic level in HSE06 moved by 0.05 eV in VASP at the same structures (root mean square), by 0.2 in a cell four times as large, and by 0.2 with 60% more starts, which moved a mean of six sites by 0.1. Most hardly moved, and a few by 1 eV or more. Those starts moved HSE06's vertical levels by 0.4 eV, and formation energies in both HSE06 and r²SCAN by 0.2, apart from two sites in Si₃N₄. Where we compared them, HSE06's gaps of such cells lay from about 1.5 eV under measured ones (SiO₂ and AlN) to about 1 over (Nb₂O₅), so whether a level near an edge is in a real film's gap isn't settled.", "check_against_measurements": "We found no measured level of an identified defect in an amorphous nitride. In HSE06, eleven vertical levels in amorphous oxides were 0.9 eV from measured absorption, photoemission and detrapping energies (root mean square), which misses our bar of 0.6, though an absorption also has the attraction that these leave out. The error in a change was 1.2 eV, against 2.1 for predicting none. HSE06's thermodynamic levels in two silicate glasses failed against redox potentials in melts: under 80% of pairs were in order, and changes were worse than predicting none. A melt compensates each charge and these cells don't, and the errors follow the defect's charge, by about 1 eV for each unit.", "warnings": ["Some of these results are doubtful; see the notes after them."], "definitions": "A level is the Fermi level at which two relaxed charges are equal in energy, whatever barrier lies between them. A vertical level keeps the atoms of its first charge, and has no attraction between electron and hole. Each method's edges are its own highest filled and lowest empty levels of the same cell with nothing added. They can be tail states, and they and the film's own traps can lie on the miscoordinated atoms that a fast quench leaves. U is the level at which a charge gains an electron less that at which it loses one. A carrier counts as spread if under about half of it lies in a sphere of 15 atoms' volume. So small a cell can't hold a shallow, hydrogen-like state. A state with no unpaired electron is spin-restricted. Each method has its own state of each charge, which is the lowest that it found, except that one with a spread carrier has to be 0.7 eV lower to count. Charges that weren't tried can be lower, as the film itself can trap further carriers. A bond is any contact within 0.45 Å of the covalent radii's sum that no third atom bridges at over 80°. An atom's spin or share is that in its Voronoi cell.", "charges_tried": ["0", "−1", "−2"], "site": "5 of 6", "the_host_cells_atoms_by_number_of_bonds_in_r2scan": {"N": {"2": 1, "3": 19}, "O": {"2": 49, "3": 1}, "Si": {"4": 40}}, "structure_before_relaxing_made_from_the_r2scan_host": {"lattice_angstrom": [[11.436, -0.091, 0.064], [-0.092, 11.406, 0.148], [0.065, 0.148, 11.152]], "positions_angstrom": {"N1": [10.45, 8.49, 7.92], "N2": [9.74, 11.21, 1.17], "N3": [2.96, 6.52, 1.05], "N4": [5.6, 7.33, 1.32], "N5": [2.16, 5.39, 9.82], "N6": [3.51, 3.82, 0.92], "N7": [4.33, 5.38, 3.16], "N8": [11.22, 1.05, 9.98], "N9": [2.45, 9.31, 1.1], "N10": [0.33, 5.61, 5.06], "N11": [7.03, 7.51, 9.93], "N12": [4.31, 1.19, 1.29], "N13": [8.2, 6.93, 7.5], "N14": [7.2, 0.73, 1.1], "N15": [5.28, 9.98, 1.99], "N16": [6.26, 11.31, 6.02], "N17": [2.19, 2.65, 9.19], "N18": [9.1, 6.66, 4.91], "N19": [1.09, 6.95, 7.54], "N20": [9.8, 6.37, 9.81], "O21": [4.19, 5.6, 5.84], "O22": [6.23, 3.07, 0.58], "O23": [2.22, 8.06, 9.94], "O24": [4.86, 5.73, 10.52], "O25": [0.94, 4.33, 7.57], "O26": [7.29, 8.11, 3.23], "O27": [6.69, 2.39, 7.07], "O28": [11.41, 8.08, 5.4], "O29": [8.11, 5.45, 2.86], "O30": [5.93, 6.0, 7.82], "O31": [3.61, 6.83, 8.09], "O32": [10.62, 11.05, 7.28], "O33": [7.74, 1.95, 4.75], "O34": [1.38, 9.65, 6.94], "O35": [5.77, 0.77, 3.4], "O36": [5.89, 3.79, 4.95], "O37": [8.21, 4.31, 6.11], "O38": [3.22, 10.98, 3.24], "O39": [0.96, 0.05, 1.4], "O40": [11.27, 3.72, 9.96], "O41": [10.38, 4.05, 3.48], "O42": [2.35, 0.18, 10.29], "O43": [8.47, 3.08, 1.95], "O44": [10.83, 7.11, 2.96], "O45": [11.01, 2.24, 1.1], "O46": [3.73, 8.16, 3.11], "O47": [1.71, 4.38, 3.02], "O48": [0.44, 7.33, 0.61], "O49": [10.23, 5.76, 7.17], "O50": [0.22, 10.03, 10.8], "O51": [4.71, 2.51, 9.94], "O52": [1.6, 0.58, 7.84], "O53": [6.08, 8.7, 7.55], "O54": [3.87, 2.71, 3.37], "O55": [4.31, 1.54, 7.54], "O56": [10.2, 5.16, 1.26], "O57": [7.99, 11.05, 3.52], "O58": [0.58, 2.87, 4.9], "O59": [8.27, 10.01, 7.29], "O60": [7.67, 9.54, 1.24], "O61": [1.11, 0.33, 5.26], "O62": [4.05, 4.14, 7.96], "O63": [9.16, 7.47, 0.86], "O64": [9.38, 10.39, 9.61], "O65": [6.46, 6.28, 4.73], "O66": [7.49, 5.68, 11.44], "O67": [6.15, 11.28, 8.44], "O68": [10.83, 0.9, 3.4], "O69": [8.9, 2.52, 10.7], "O70": [1.83, 1.58, 3.05], "Si71": [0.71, 1.43, 4.19], "Si72": [5.82, 1.01, 7.18], "Si73": [3.29, 4.06, 2.65], "Si74": [7.16, 3.13, 5.7], "Si75": [1.98, 7.77, 0.42], "Si76": [6.14, 6.56, 11.08], "Si77": [6.46, 8.71, 1.93], "Si78": [10.53, 6.76, 1.38], "Si79": [0.43, 4.24, 4.03], "Si80": [8.2, 10.95, 1.85], "Si81": [5.21, 5.24, 4.64], "Si82": [10.77, 6.86, 4.54], "Si83": [9.67, 10.0, 8.05], "Si84": [0.43, 5.59, 6.76], "Si85": [7.76, 6.69, 3.84], "Si86": [3.83, 2.69, 8.61], "Si87": [10.4, 10.98, 10.72], "Si88": [9.7, 7.01, 8.34], "Si89": [2.21, 6.85, 8.86], "Si90": [10.54, 2.49, 10.7], "Si91": [0.77, 11.15, 6.87], "Si92": [4.67, 2.62, 0.38], "Si93": [5.69, 0.29, 1.81], "Si94": [3.62, 9.64, 2.38], "Si95": [8.71, 5.83, 6.33], "Si96": [0.4, 8.38, 6.9], "Si97": [3.38, 1.22, 2.77], "Si98": [1.27, 4.06, 9.17], "Si99": [7.68, 2.35, 0.74], "Si100": [6.68, 10.19, 7.3], "Si101": [4.44, 5.62, 7.44], "Si102": [7.05, 0.5, 4.37], "Si103": [8.53, 6.79, 10.74], "Si104": [6.75, 7.35, 8.24], "Si105": [4.18, 6.84, 2.22], "Si106": [1.48, 10.52, 0.4], "Si107": [1.43, 1.13, 9.33], "Si108": [9.27, 4.42, 2.36], "Si109": [3.35, 5.38, 11.11], "Si110": [11.04, 0.76, 1.8]}}, "gap_in_hse06_ev": 5.08, "gap_in_r2scan_ev": 4.14, "levels": [{"charges": "0/−1", "above_valence_edge_in_hse06_ev": 4.32, "below_conduction_edge_in_hse06_ev": 0.77, "above_valence_edge_in_r2scan_ev": 3.41}, {"charges": "−1/−2", "above_valence_edge_in_hse06_ev": 3.53, "below_conduction_edge_in_hse06_ev": 1.55, "above_valence_edge_in_r2scan_ev": 2.93}, {"charges": "0/−2", "above_valence_edge_in_hse06_ev": 3.92, "below_conduction_edge_in_hse06_ev": 1.16, "above_valence_edge_in_r2scan_ev": 3.17}], "vertical_levels": [{"from_charge": "−1", "to_charge": "0", "above_valence_edge_in_hse06_ev": 0.22, "below_conduction_edge_in_hse06_ev": 4.86}, {"from_charge": "−1", "to_charge": "−2", "above_valence_edge_in_hse06_ev": 4.99, "below_conduction_edge_in_hse06_ev": 0.1}, {"from_charge": "−2", "to_charge": "−1", "above_valence_edge_in_hse06_ev": 2.07, "below_conduction_edge_in_hse06_ev": 3.02}], "u_by_charge_in_hse06_ev": {"−1": -0.78}, "states_in_hse06": [{"charge": "0", "unpaired_electrons": 0, "lowest_of_the_charges_tried_at_fermi_levels": "below 3.92 eV", "unpaired_electrons_tried_in_either_method": [0], "starts": {"HSE06": 1, "r²SCAN": 3}, "largest_force_ev_per_angstrom": 0.013}, {"charge": "−1", "unpaired_electrons": 1, "carriers": "bound", "correction_included_in_hse06_ev": 0.28, "atoms_with_most_spin": [{"atom": "Si94", "spin": 0.67, "bonds": "O at 1.64, N at 1.74, N at 1.77 Å"}], "other_minima": [{"uncorrected_energy_over_this_in_hse06_ev": 0.3, "unpaired_electrons": 1}, {"uncorrected_energy_over_this_in_hse06_ev": 0.42, "unpaired_electrons": 1}, {"uncorrected_energy_over_this_in_hse06_ev": 0.67, "unpaired_electrons": 1}, {"uncorrected_energy_over_this_in_hse06_ev": 0.85, "unpaired_electrons": 1}, {"uncorrected_energy_over_this_in_hse06_ev": 1.08, "unpaired_electrons": 1}], "unpaired_electrons_tried_in_either_method": [1], "starts": {"HSE06": 6, "r²SCAN": 13}, "largest_force_ev_per_angstrom": 0.018, "relaxed_positions_of_atoms_that_moved_over_0.15_angstrom": {"N1": [10.07, 8.45, 7.85], "N2": [9.94, 11.27, 1.1], "N9": [2.56, 9.34, 0.94], "N12": [4.58, 1.41, 2.07], "N13": [8.09, 6.64, 7.49], "N16": [7.62, 10.25, 5.62], "N19": [0.88, 7.02, 7.63], "O21": [4.44, 4.99, 5.9], "O27": [6.26, 2.22, 6.61], "O30": [5.79, 5.95, 7.98], "O31": [3.35, 6.5, 7.79], "O32": [10.2, 11.06, 7.52], "O33": [8.13, 1.69, 4.89], "O34": [0.99, 9.77, 7.09], "O35": [6.34, 0.37, 3.69], "O36": [6.19, 3.63, 4.41], "O37": [8.14, 4.1, 6.1], "O38": [4.23, 12.59, 5.27], "O39": [1.26, 0.31, 1.17], "O40": [11.14, 3.69, 9.71], "O42": [2.37, 0.12, 9.95], "O45": [11.08, 2.36, 0.88], "O47": [1.56, 4.59, 2.88], "O49": [10.17, 5.62, 7.16], "O51": [4.5, 2.2, 10.36], "O52": [1.28, 0.83, 7.62], "O53": [6.07, 8.5, 7.32], "O54": [3.55, 3.2, 3.73], "O55": [4.07, 1.5, 7.8], "O57": [8.69, 11.11, 3.35], "O58": [0.81, 2.9, 4.79], "O59": [7.72, 10.14, 8.22], "O61": [0.39, 0.29, 5.28], "O62": [4.18, 4.01, 8.36], "O64": [9.44, 10.13, 9.89], "O67": [5.44, 11.02, 7.08], "O68": [11.17, 1.18, 3.13], "O70": [2.28, 0.98, 3.62], "Si72": [5.06, 1.1, 6.58], "Si73": [3.16, 4.34, 2.66], "Si74": [7.21, 2.88, 5.47], "Si80": [8.42, 10.98, 1.77], "Si81": [5.32, 5.02, 4.54], "Si83": [9.3, 9.93, 8.28], "Si86": [3.79, 2.58, 8.95], "Si88": [9.56, 6.87, 8.31], "Si90": [10.48, 2.47, 10.53], "Si91": [0.28, 11.22, 6.94], "Si92": [4.67, 2.58, 0.74], "Si93": [5.9, 0.29, 2.15], "Si95": [8.64, 5.62, 6.3], "Si96": [0.12, 8.43, 6.97], "Si97": [3.77, 1.61, 3.65], "Si100": [6.71, 9.99, 6.94], "Si101": [4.43, 5.34, 7.48], "Si102": [7.78, 0.09, 4.44], "Si106": [1.64, 10.59, 0.25], "Si107": [1.35, 1.15, 9.19], "Si110": [11.25, 0.9, 1.58]}}, {"charge": "−2", "unpaired_electrons": 0, "carriers": "bound", "lowest_of_the_charges_tried_at_fermi_levels": "above 3.92 eV", "correction_included_in_hse06_ev": 1.26, "trapped_pairs": [{"what": "a pair of electrons", "mainly_on": [{"atom": "Si94", "share": 0.56, "bonds": "O at 1.70, N at 1.84, N at 1.96 Å"}]}], "unpaired_electrons_tried_in_either_method": [0], "starts": {"HSE06": 1, "r²SCAN": 42}, "largest_force_ev_per_angstrom": 0.007, "relaxed_positions_of_atoms_that_moved_over_0.15_angstrom": {"N1": [10.06, 8.45, 7.85], "N2": [9.91, 11.27, 1.1], "N12": [4.56, 1.39, 2.01], "N13": [8.07, 6.65, 7.48], "N16": [7.57, 10.28, 5.61], "N17": [2.11, 2.65, 9.32], "N19": [0.86, 7.02, 7.64], "O21": [4.44, 5.0, 5.89], "O27": [6.22, 2.19, 6.55], "O30": [5.77, 5.96, 7.98], "O31": [3.33, 6.5, 7.77], "O32": [10.2, 11.06, 7.53], "O33": [8.15, 1.69, 4.9], "O34": [0.98, 9.75, 7.09], "O35": [6.33, 0.47, 3.67], "O36": [6.21, 3.64, 4.39], "O37": [8.12, 4.1, 6.11], "O38": [4.15, 12.53, 5.26], "O39": [1.21, 0.3, 1.21], "O40": [11.14, 3.69, 9.74], "O42": [2.37, 0.13, 10.04], "O45": [11.06, 2.35, 0.91], "O47": [1.58, 4.55, 2.91], "O49": [10.15, 5.62, 7.15], "O50": [0.37, 10.05, 10.82], "O51": [4.52, 2.22, 10.33], "O52": [1.3, 0.78, 7.68], "O53": [6.06, 8.51, 7.33], "O54": [3.62, 3.15, 3.71], "O55": [4.04, 1.51, 7.78], "O57": [8.64, 11.08, 3.34], "O58": [0.73, 2.92, 4.84], "O59": [7.72, 10.16, 8.21], "O61": [0.4, 0.31, 5.31], "O62": [4.17, 4.02, 8.33], "O64": [9.45, 10.14, 9.89], "O67": [5.41, 11.02, 7.1], "O68": [11.08, 1.18, 3.17], "O70": [2.18, 1.1, 3.56], "Si72": [5.01, 1.08, 6.54], "Si73": [3.19, 4.3, 2.67], "Si74": [7.2, 2.87, 5.45], "Si80": [8.39, 10.96, 1.75], "Si81": [5.33, 5.02, 4.52], "Si83": [9.3, 9.94, 8.29], "Si86": [3.78, 2.58, 8.93], "Si88": [9.55, 6.87, 8.3], "Si90": [10.48, 2.47, 10.56], "Si91": [0.3, 11.22, 6.96], "Si92": [4.67, 2.57, 0.72], "Si93": [5.87, 0.26, 2.14], "Si94": [3.59, 9.77, 2.62], "Si95": [8.62, 5.62, 6.29], "Si96": [0.11, 8.42, 6.97], "Si97": [3.73, 1.52, 3.6], "Si100": [6.69, 10.0, 6.94], "Si101": [4.42, 5.35, 7.46], "Si102": [7.75, 0.11, 4.42], "Si106": [1.65, 10.57, 0.33], "Si110": [11.21, 0.89, 1.62]}}], "notes_on_the_results": {"warnings": ["HSE06 often shares a hole between two O in silica, as at five of our six sites of Al there, where spin resonance finds it on one."]}}